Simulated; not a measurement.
{"material": "amorphous Y₀.₇Zr₀.₃O₁.₆₅ on 4H-SiC", "family": "amorphous insulators on GaN and silicon carbide", "design": {"channel": "4H-SiC", "host": "Y", "guest": "Zr", "share": 0.3, "nitrogen": 0}, "what": "one cell of amorphous Y₀.₇Zr₀.₃O₁.₆₅", "formula": "Y26Zr11O61", "method": "Quenched from the melt with the learned potential PET-MAD, which also gave the vibrations, and relaxed with its cell in r²SCAN (our DFT code). The gap with vibrations is from one snapshot, so its difference from the gap at rest is noisy. A gap is at Γ. It passes over one filled level for every 20 anions, and up to as many empty ones that are spread over fewer than ten atoms. The optical permittivity is from r²SCAN in VASP.", "check_against_measurements": {"summary": "Barriers for holes were compared with 18 photoemission values from three groups, mostly of simple oxides on GaN. A change of insulator within one group's values was 0.63 eV off, against 1.03 eV for predicting no change, but among the metal oxides alone it was hardly better than predicting no change. Barriers for electrons failed the same check (1.6 eV off, no better than no change), and oxynitrides, the interface's own dipole and the other properties are unchecked.", "properties": {"barrier for holes": {"bar": "missed, with an error in a change of 0.63 eV, where 0.5 was allowed and predicting no change gives 1.03", "least_change_taken_as_resolved": "0.65 eV"}}, "failed": {"barrier for electrons": "an error in a change of 1.63 eV, against a bar of 0.50 and 1.60 for predicting no change"}}, "known_limit": "Against 12 measured cases on GaN and SiC, ten of this method's conduction edges were within about 0.8 eV, as often high as low. MgO's was about 3 eV too low, and that of an oxide of Al and Ti 1.5 eV too high. So a change in the barrier for electrons between insulators was no better than predicting none.", "caveats": ["By our own rule, a cell is partly crystallised if its cations' strongest Bragg peak is over half a perfect crystal's. Glassy ones have 0.15 to 0.4 of it, and some lie between.", "The hybrid's gaps of these glasses can miss those of real films by about 2 eV either way. Silica's is 9.9 eV against a measured 8.9 (Afanas'ev and Stesmans, 2000), and MgO's barriers on GaN are 2.3 eV for holes and 0.1 for electrons, against a measured 1.2 and 2.8 (Supardan and colleagues, 2019)."], "quench_ps": 14.1, "partly_crystallised": false, "density_g_cm3": 4.947, "optical_permittivity_zz": 3.843, "gap_ev": {"r2scan": 4.43, "hse06": 5.469, "dielectric_dependent_pbe0": 6.312, "dielectric_dependent_pbe0_with_vibrations": 6.124}, "cations": {"Y": {"anions_around": 6.423, "median_bond_angstrom": 2.286}, "Zr": {"anions_around": 5.909, "median_bond_angstrom": 2.095}}, "largest_force_left_ev_angstrom": 0.046, "structure_from_learned_potential": {"lattice_angstrom": [[11.298, 0.0, 0.0], [0.0, 11.298, 0.0], [0.0, 0.0, 11.298]], "sites_fractional": [["O", 0.3103, 0.5286, 0.6698], ["Y", 0.638, 0.8191, 0.5449], ["Y", 0.7005, 0.688, 0.1807], ["Y", 0.8501, 0.4885, 0.9329], ["O", 0.3209, 0.9598, 0.4884], ["O", 0.4747, 0.6973, 0.5445], ["Zr", 0.129, 0.4795, 0.7213], ["Y", 0.5163, 0.5023, 0.0541], ["Y", 0.9368, 0.8557, 0.3936], ["Zr", 0.8674, 0.6503, 0.6421], ["O", 0.2254, 0.5106, 0.428], ["O", 0.6926, 0.2986, 0.3792], ["Y", 0.5353, 0.9242, 0.1859], ["Y", 0.3039, 0.7095, 0.1412], ["O", 0.1535, 0.6008, 0.8511], ["O", 0.6434, 0.8981, 0.3513], ["O", 0.6593, 0.367, 0.6777], ["O", 0.5742, 0.0556, 0.5301], ["Y", 0.8485, 0.9986, 0.7703], ["O", 0.4936, 0.1138, 0.3049], ["Y", 0.038, 0.1589, 0.3977], ["Y", 0.0037, 0.6527, 0.1912], ["O", 0.9864, 0.3664, 0.0093], ["O", 0.109, 0.8139, 0.2296], ["O", 0.8626, 0.7867, 0.2295], ["Zr", 0.833, 0.3263, 0.6435], ["O", 0.6873, 0.8926, 0.7386], ["O", 0.9759, 0.092, 0.1027], ["O", 0.6745, 0.8433, 0.058], ["Y", 0.1631, 0.926, 0.6436], ["O", 0.6404, 0.4941, 0.23], ["O", 0.5407, 0.1355, 0.8566], ["Zr", 0.0364, 0.7484, 0.8895], ["O", 0.3403, 0.5761, 0.0006], ["O", 0.6789, 0.647, 0.3964], ["O", 0.2532, 0.3214, 0.1147], ["Y", 0.5894, 0.1831, 0.684], ["O", 0.145, 0.3475, 0.5965], ["O", 0.5066, 0.4537, 0.4682], ["O", 0.9024, 0.529, 0.3094], ["Zr", 0.4153, 0.1043, 0.4665], ["Y", 0.2625, 0.6775, 0.5348], ["O", 0.9839, 0.6076, 0.0146], ["O", 0.0928, 0.3297, 0.3237], ["O", 0.5014, 0.5998, 0.8298], ["Y", 0.3278, 0.1455, 0.1585], ["O", 0.7825, 0.1545, 0.6675], ["O", 0.1704, 0.5561, 0.1792], ["Y", 0.148, 0.1926, 0.7306], ["O", 0.7846, 0.0663, 0.9452], ["O", 0.4806, 0.0628, 0.0618], ["Zr", 0.9208, 0.2045, 0.9786], ["O", 0.1791, 0.0583, 0.2801], ["O", 0.0888, 0.09, 0.5679], ["O", 0.0489, 0.5981, 0.5978], ["O", 0.0074, 0.8684, 0.754], ["O", 0.2027, 0.7927, 0.9759], ["O", 0.4452, 0.8187, 0.8941], ["Y", 0.7, 0.0922, 0.3672], ["O", 0.6929, 0.0872, 0.1688], ["O", 0.2441, 0.0761, 0.0041], ["O", 0.3356, 0.9079, 0.1857], ["O", 0.1193, 0.826, 0.4727], ["O", 0.9673, 0.8644, 0.0015], ["Y", 0.1236, 0.9568, 0.0835], ["Y", 0.5486, 0.5384, 0.651], ["Y", 0.387, 0.0077, 0.894], ["Zr", 0.2355, 0.8932, 0.3414], ["O", 0.3419, 0.2733, 0.3645], ["Y", 0.8285, 0.9554, 0.1093], ["Zr", 0.6278, 0.1708, 0.0127], ["O", 0.5052, 0.7093, 0.1756], ["Y", 0.4869, 0.6198, 0.3587], ["O", 0.4104, 0.2192, 0.6029], ["Y", 0.0255, 0.4522, 0.4544], ["O", 0.8276, 0.4979, 0.5455], ["Y", 0.5255, 0.3296, 0.2879], ["O", 0.2671, 0.0473, 0.7499], ["O", 0.5306, 0.3063, 0.0895], ["Y", 0.1602, 0.4541, 0.0009], ["O", 0.8841, 0.6608, 0.8168], ["O", 0.4082, 0.4854, 0.232], ["O", 0.7601, 0.3004, 0.9665], ["O", 0.8407, 0.7966, 0.5446], ["O", 0.9854, 0.1485, 0.825], ["O", 0.9367, 0.4234, 0.7536], ["Zr", 0.3369, 0.6811, 0.8439], ["O", 0.1825, 0.3549, 0.835], ["O", 0.8888, 0.034, 0.3587], ["O", 0.9218, 0.2916, 0.4953], ["Y", 0.3311, 0.3807, 0.5347], ["Zr", 0.241, 0.4124, 0.2663], ["Y", 0.6335, 0.7542, 0.8713], ["O", 0.262, 0.7697, 0.706], ["O", 0.6887, 0.6612, 0.6756], ["O", 0.3193, 0.7301, 0.3481], ["O", 0.6912, 0.5918, 0.0037], ["Zr", 0.7455, 0.4779, 0.3783]]}, "structure_after_r2scan": {"lattice_angstrom": [[11.236, 0.071, -0.043], [0.071, 11.155, 0.187], [-0.043, 0.187, 11.495]], "sites_fractional": [["O", 0.316, 0.5206, 0.6642], ["Y", 0.6367, 0.824, 0.5465], ["Y", 0.7013, 0.6838, 0.1787], ["Y", 0.8486, 0.4914, 0.9321], ["O", 0.3207, 0.9538, 0.4849], ["O", 0.4772, 0.6964, 0.5396], ["Zr", 0.142, 0.4835, 0.721], ["Y", 0.5173, 0.5013, 0.0565], ["Y", 0.9308, 0.8466, 0.3917], ["Zr", 0.866, 0.6451, 0.6477], ["O", 0.2266, 0.5113, 0.4281], ["O", 0.6925, 0.2915, 0.3789], ["Y", 0.5353, 0.923, 0.1852], ["Y", 0.3057, 0.7085, 0.1437], ["O", 0.1556, 0.6038, 0.8495], ["O", 0.6453, 0.8932, 0.3497], ["O", 0.6547, 0.3591, 0.6748], ["O", 0.5785, 0.0441, 0.5255], ["Y", 0.8528, 0.9961, 0.7791], ["O", 0.4922, 0.1098, 0.3019], ["Y", 0.0352, 0.1588, 0.404], ["Y", 0.0034, 0.6524, 0.1882], ["O", 0.9862, 0.3665, 0.0085], ["O", 0.1066, 0.8163, 0.2266], ["O", 0.8617, 0.7868, 0.2242], ["Zr", 0.8304, 0.3273, 0.646], ["O", 0.6844, 0.9015, 0.7393], ["O", 0.9733, 0.0906, 0.1022], ["O", 0.6725, 0.8431, 0.0557], ["Y", 0.1657, 0.926, 0.6385], ["O", 0.6439, 0.4882, 0.2293], ["O", 0.5362, 0.1452, 0.8566], ["Zr", 0.0355, 0.7494, 0.8882], ["O", 0.3414, 0.5777, 0.0029], ["O", 0.6828, 0.6409, 0.3871], ["O", 0.2518, 0.3249, 0.1214], ["Y", 0.5941, 0.1664, 0.6824], ["O", 0.1462, 0.3488, 0.6029], ["O", 0.5063, 0.4516, 0.4702], ["O", 0.9071, 0.5313, 0.3127], ["Zr", 0.4166, 0.0987, 0.4629], ["Y", 0.2685, 0.6788, 0.5314], ["O", 0.9855, 0.6086, 0.0139], ["O", 0.0937, 0.3316, 0.3321], ["O", 0.4991, 0.6053, 0.8277], ["Y", 0.3274, 0.1454, 0.1572], ["O", 0.7885, 0.1513, 0.6716], ["O", 0.1709, 0.5577, 0.1774], ["Y", 0.1464, 0.1915, 0.7378], ["O", 0.7795, 0.0711, 0.9448], ["O", 0.4804, 0.0641, 0.0603], ["Zr", 0.9174, 0.2064, 0.9782], ["O", 0.181, 0.0655, 0.2832], ["O", 0.0919, 0.0969, 0.5738], ["O", 0.0495, 0.5987, 0.6002], ["O", 0.0125, 0.8678, 0.7494], ["O", 0.2018, 0.7948, 0.9751], ["O", 0.4465, 0.8248, 0.8979], ["Y", 0.7007, 0.0865, 0.3616], ["O", 0.6923, 0.085, 0.1669], ["O", 0.2415, 0.0843, 0.0018], ["O", 0.3302, 0.9119, 0.1812], ["O", 0.1166, 0.8284, 0.4682], ["O", 0.9639, 0.8724, 0.9891], ["Y", 0.1231, 0.9579, 0.076], ["Y", 0.5451, 0.537, 0.6525], ["Y", 0.387, 0.0148, 0.8966], ["Zr", 0.2314, 0.8953, 0.3369], ["O", 0.3446, 0.2725, 0.3678], ["Y", 0.8263, 0.9534, 0.1044], ["Zr", 0.6252, 0.1733, 0.011], ["O", 0.506, 0.7111, 0.1768], ["Y", 0.4904, 0.6192, 0.3595], ["O", 0.4145, 0.2071, 0.5992], ["Y", 0.0288, 0.4541, 0.4612], ["O", 0.8231, 0.4999, 0.5456], ["Y", 0.5261, 0.3284, 0.2878], ["O", 0.2649, 0.0415, 0.752], ["O", 0.5263, 0.3052, 0.093], ["Y", 0.1598, 0.4559, 0.0019], ["O", 0.8774, 0.6698, 0.8198], ["O", 0.4078, 0.4886, 0.2334], ["O", 0.7562, 0.3069, 0.9686], ["O", 0.8383, 0.792, 0.5457], ["O", 0.9843, 0.1477, 0.8305], ["O", 0.9269, 0.4312, 0.754], ["Zr", 0.3384, 0.6906, 0.8505], ["O", 0.1824, 0.3554, 0.8393], ["O", 0.8905, 0.0303, 0.3663], ["O", 0.9178, 0.2958, 0.4968], ["Y", 0.3338, 0.374, 0.534], ["Zr", 0.2403, 0.4128, 0.27], ["Y", 0.6351, 0.7549, 0.8702], ["O", 0.2694, 0.766, 0.701], ["O", 0.6859, 0.6608, 0.6783], ["O", 0.3214, 0.7317, 0.346], ["O", 0.6899, 0.5928, 0.0036], ["Zr", 0.7508, 0.4713, 0.3792]]}, "run_times": ["r²SCAN and HSE06 on the channel's crystal in our DFT code (8 atoms): 8 s on 16 vCPUs (Intel Xeon).", "melt, quench and vibrations of the glass with PET-MAD, 6 runs (98 atoms): 1,967 to 2,085 s each on 4 vCPUs (AMD EPYC).", "r²SCAN relaxation of the glass in our DFT code, 6 runs (98 atoms): 103 to 769 s each on 16 vCPUs (AMD EPYC, Intel Xeon).", "levels of the glass in our DFT code, once with HSE06 and twice with dielectric-dependent PBE0, 6 runs (98 atoms): 238 to 758 s each on 16 vCPUs (AMD EPYC, Intel Xeon).", "melt and quench of the insulator on the channel with PET-MAD, 10 runs (270 atoms): 672 to 1,290 s each on 16 vCPUs (AMD EPYC, Intel Xeon).", "r²SCAN relaxation of the stack in our DFT code, 10 runs (366 atoms): 202 to 340 s each on 16 vCPUs (Intel Xeon)."]}